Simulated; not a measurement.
{"formula": "AgTaF6", "space_group": "C2/m", "property": "relaxed structure and formation energy", "method": {"name": "r²SCAN", "program": "dft", "known_error": "On oxides and halides in our tests, it missed measured formation enthalpies by 0.07 eV per atom and volumes by 1% on average. Its competing phases and elements may have used any of our builds. Put on one zero, their energies agreed within 0.13 meV per atom in nine of ten, but about one magnetic run in fifty ended in another state."}, "notes": ["A learned potential took the relaxation's first steps, and DFT finished it. No distortion of lower symmetry was looked for, except any that an order of spins or orbitals brings, so the crystal may be unstable against one.", "The values with spin–orbit coupling rest on a further run, with no atom moved. All the others leave it out.", "The hull is built from a list of measured and predicted phases of these elements, in the same method. Most of those were relaxed by a learned potential and then loosely by DFT, which in a few left the potential's cell as it was.", "In our tests the cohesive energies of 22 transition metals missed by 0.4 eV per atom on average, and a compound carries its elements' errors in proportion.", "A label such as F1 counts that element's sites, in the structure's order.", "The formation energy is relative to fcc Ag, bcc Ta and F₂ molecules.", "r²SCAN puts Cu's and Ag's filled d levels too high, so such a compound's gap is typically 1 to 2 eV too narrow, and can close.", "With spin–orbit coupling a gap in r²SCAN is usually too narrow, so it needn't be nearer the real one than the gap without."], "values": {"formation_energy_eV_per_atom": -2.956, "energy_above_hull_meV_per_atom": 10, "cohesive_energy_eV_per_atom": 4.97, "band_gap_eV": 3.91, "gap_is_direct": false, "least_direct_gap_eV": 4.0, "density_g_per_cm3": 5.15, "volume_Å3_per_atom": 16.23, "magnetic_order": "none", "formation_energy_with_spin_orbit_eV_per_atom": -2.952, "band_gap_with_spin_orbit_eV": 3.74, "least_direct_gap_with_spin_orbit_eV": 3.79, "dimensions_of_bonding": 3, "is_polar": false, "nearest_neighbours_Å": {"Ta–F": 1.91, "Ag–F": 2.43}, "neighbours": {"Ag": "6 F (4 at 2.43 and 2 at 2.53 Å)", "Ta": "6 F at 1.91 Å [TaF₆ octahedron]", "F1": "1 Ta at 1.91 Å and 1 Ag at 2.53 Å (Ta–F–Ag 119°)", "F2": "1 Ta at 1.91 Å and 1 Ag at 2.43 Å (Ta–F–Ag 153°)"}, "shortest_distances_of_other_pairs_Å": {"Ag–Ta": 3.85}, "lowest_mixture_of_other_formulas": [{"formula": "TaF5", "space_group": "C2/m", "share_of_atoms": 0.5, "formation_energy_eV_per_atom": -3.468, "structure_is_from": "the Materials Project"}, {"formula": "Ag3TaF8", "space_group": "C2/c", "share_of_atoms": 0.5, "formation_energy_eV_per_atom": -2.383, "structure_is_by_analogy": true}], "energy_above_that_mixture_meV_per_atom": -30}, "measured": ["Measured on TaAgF6 (P42/mcm): volume 14.98 Å³/atom (diffraction)."], "structure": {"cell": {"a": 8.174, "b": 6.468, "c": 5.407, "beta": 114.67}, "sites": [["Ag", "2a", 0, 0, 0], ["Ta", "2d", 0, 0.5, 0.5], ["F", "4i", 0.2584, 0, 0.4676], ["F", "8j", 0.0656, 0.2925, 0.7753]], "relaxed_in": "r²SCAN", "before_relaxation": {"source": "a calculated one from the Alexandria database", "space_group": "C2/m", "cell": {"a": 7.704, "b": 6.692, "c": 5.39, "beta": 109.51}, "sites": [["Ag", "2a", 0, 0, 0], ["Ta", "2d", 0, 0.5, 0.5], ["F", "4i", 0.2469, 0, 0.4845], ["F", "8j", 0.0607, 0.2974, 0.7702]]}}, "notes_on_the_results": {"notes": ["Through its 6 F, Ag shares corners with 6 Ta. Through its 6 F, Ta shares corners with 6 Ag.", "The crystal lies 10 meV per atom above another structure of this formula, a measured one (COD 1509333) in space group P4_2/mcm. That structure has a formation energy of −2.966 eV per atom and 14.6 Å³ per atom, and is listed with 16 atoms in its primitive cell. On its own mesh of k-points, that structure's gap is 3.9 eV in r²SCAN.", "No moments survive from a start with parallel spins.", "The band gap is indirect, from the zone-boundary point k = (1, 0, −0.5) to Γ. The least direct gap lies at the zone-boundary point k = (1, 0, −0.5). Here k is in the reciprocal axes of the conventional cell."]}, "run_times": {"relaxation_and_ground_state": ["The learned potential PET-MAD, first guess at the structure, which DFT may not use (8 atoms): 12 s on 4 vCPUs (AMD EPYC).", "r²SCAN single point, 2 runs (8 atoms): 6 s (48 k-points) and 8 s (80 k-points, spin-polarised) on 4 vCPUs (AMD EPYC).", "r²SCAN relaxation, 2 runs (8 atoms): 8 s (75 k-points, 2 steps) and 17 s (80 k-points, 10 steps) on 4 vCPUs (AMD EPYC).", "r²SCAN relaxation (8 atoms, 294 k-points, 2 steps): 8 s on 16 vCPUs (AMD EPYC).", "r²SCAN single point with band energies, 2 runs (8 atoms, 75 k-points): 8 s (bands at 25 k-points) and 13 s (bands at 130 k-points) on 4 vCPUs (AMD EPYC).", "r²SCAN+SOC single point with band energies (8 atoms, 48 k-points, bands at 10 k-points): 12 s on 4 vCPUs (AMD EPYC).", "r²SCAN+SOC single point with band energies (8 atoms, 48 k-points, with a search for the band edges over many further k-points): 5 s on 16 vCPUs (AMD EPYC).", "Together these used 9.1 vCPU-minutes."]}}